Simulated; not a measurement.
{"formula": "Be2SiO4", "space_group": "R-3", "property": "Bader charges", "method": {"name": "r²SCAN, with Bader's analysis of the density", "program": "our DFT code", "known_error": "In our tests on over 100 crystals, our DFT code's and VASP's mean charges of an element differed by 0.01 e in the median, and by about 0.3 e at most, in perchlorates, where our DFT code's match a calculation with all the electrons."}, "notes": ["A Bader charge is not an oxidation state: in a salt it's usually smaller, and in an alloy it also counts how the atoms share the space.", "Our own script averages the atoms' charges, and gives any maximum of the density on a bond between two like atoms of a non-metal or metalloid to those atoms.", "The remaining notes are on the crystal's structure and ground state.", "The gap in r²SCAN is typically 20 to 30% too narrow, by our tests."], "structure": {"cell": {"a": 12.465, "c": 8.241}, "sites": [["Be", "18f", 0.0156, 0.21, 0.4156], ["Be", "18f", 0.0174, 0.2117, 0.0844], ["Si", "18f", 0.0159, 0.2115, 0.7499], ["O", "18f", 0, 0.6671, 0.5834], ["O", "18f", 0.0868, 0.2089, 0.5847], ["O", "18f", 0.0881, 0.2095, 0.2498], ["O", "18f", 0.0877, 0.2098, 0.9152]], "relaxed_in": "r²SCAN", "starting_structure": "a measured one from the Crystallography Open Database"}, "values": {"mean_charges_e": {"Be": 1.77, "Si": 3.33, "O": -1.72}, "mean_basin_volumes_Å3": {"Be": 1.4, "Si": 2.7, "O": 14.0}}, "ground_state": {"method": "r²SCAN", "program": "our DFT code", "energy_above_hull_meV_per_atom": 0, "magnetic_order": "none"}, "run_times": {"this_property": ["Our DFT code, r²SCAN single point with Bader charges (42 atoms, 5×5×5 k-mesh): 15 s on 16 vCPUs (AMD EPYC)."]}}